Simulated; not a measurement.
{"formula": "Ca3Al8", "space_group": "Immm", "property": "Bader charges", "method": {"name": "r²SCAN, with Bader's analysis of the density", "program": "our DFT code", "known_error": "In our tests on over 100 crystals, our DFT code's and VASP's mean charges of an element differed by 0.01 e in the median, and by about 0.3 e at most, in perchlorates, where our DFT code's match a calculation with all the electrons."}, "notes": ["Sites are numbered by element in the order of the structure's list, and are given only where an element's atoms differ by 0.05 e or more.", "A Bader charge is not an oxidation state: in a salt it's usually smaller, and in an alloy it also counts how the atoms share the space.", "Our own script averages the atoms' charges, and gives any maximum of the density on a bond between two like atoms of a non-metal or metalloid to those atoms.", "Electrons between the atoms, as in an electride, count as an atom's unless the density has a maximum there."], "values": {"mean_charges_e": {"Ca": 1.35, "Al": -0.51}, "charges_of_unlike_sites_e": {"Al1": -0.12, "Al2": -0.62, "Al3": -0.4, "Al4": -0.89}, "mean_basin_volumes_Å3": {"Ca": 15.0, "Al": 25.3}}, "structure": {"cell": {"a": 4.098, "b": 4.482, "c": 26.951}, "sites": [["Ca", "2a", 0, 0, 0], ["Ca", "4j", 0.5, 0, 0.3526], ["Al", "4i", 0, 0, 0.2532], ["Al", "4i", 0, 0, 0.4518], ["Al", "4j", 0.5, 0, 0.0955], ["Al", "4j", 0.5, 0, 0.1914]], "relaxed_in": "r²SCAN", "starting_structure": "a calculated one from the Alexandria database"}, "ground_state": {"method": "r²SCAN", "program": "our DFT code", "energy_above_hull_meV_per_atom": 45, "magnetic_order": "none"}, "run_times": {"this_property": ["Our DFT code, r²SCAN single point with Bader charges (11 atoms, 400 k-points): 10 s on 16 vCPUs (AMD EPYC)."]}}